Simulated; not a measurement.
{"material": "amorphous Hf₀.₈Mg₀.₂O₁.₈ on monolayer MoSe₂", "family": "amorphous insulators on monolayer channels", "design": {"channel": "MoSe2", "host": "Hf", "guest": "Mg", "share": 0.2, "nitrogen": 0}, "what": "one periodic stack of amorphous Hf₀.₈Mg₀.₂O₁.₈ and monolayer MoSe₂, with two interfaces", "formula": "Hf36Mg9Mo12H8O85Se24", "method": "A stack is periodic, with one perfect trigonal prismatic sheet of 12 formula units between the two faces of a film of the insulator. The film was melted and quenched alone by the learned potential PET-MAD, with every mass set to 25 u, and four hydrogens on each face, which extra anions balance (two H₂O in an oxide). Restraints kept it within 21 Å, the anions apart, and each hydrogen on an anion near its face. That potential, with D3's dispersion, laid the sheet on the film and set the stack's height. Then r²SCAN+rVV10 relaxed its atoms for up to about eight steps at Γ, and r²SCAN at one other k-point lined up the sheet and the film's middle by the potentials at their atoms. The insulator's edges are medians over 6 cells of the glass alone, which PET-MAD quenched and r²SCAN relaxed. They are from PBE0 with 1/ε∞ of exact exchange, in one snapshot of PET-MAD's zero-point and 300 K vibrations. The sheet is cut from the 2H crystal, as r²SCAN+rVV10 relaxes that. Its edges are the free sheet's in HSE06, each moved as spin–orbit coupling moves r²SCAN's. The code is our DFT code, but for the crystal, the spin–orbit shifts and the glass's ε∞, which are VASP's.", "check_against_measurements": {"summary": "This method failed its check, against 20 barriers for holes by photoemission on MoS₂ and WS₂ of one or more layers. A change of insulator was 1.31 eV off (root mean square), where 0.5 was allowed and predicting no change gives 1.28. The values were 1.0 eV off, and the worst, one each of TiO₂ and ZnO, 2.5 eV. Three changes of channel on silica were 0.95 eV off, against 0.57. Six conduction edges by internal photoemission were from 0.4 eV too low to 1.4 eV too high. These figures are from before hydrogen was tethered to the anions in the melt. The channel's gap, which the barrier for electrons subtracts, is unchecked, as are the density, the permittivity and the bonds.", "properties": {}}, "caveats": ["The barriers rest on the dipoles of the film's faces, which the potential and the assumed amount of hydrogen set, and the standard errors leave that out. The potential feels no long-range field, and nothing keeps a film unpolarised. So a stack's barriers are for the film's middle, between faces whose own can differ by 2 eV. An insulator that is grown on a sheet may meet it quite differently, and its screening of the sheet's gap isn't included.", "A stack has a gap if r²SCAN gives it over 0.3 eV at its one k-point. The others are averaged in, and the mean is unsound if they are the majority.", "By our own rule, a cell is partly crystallised if its cations' strongest Bragg peak is over half a perfect crystal's. Glassy ones have 0.15 to 0.4 of it, and some lie between.", "The hybrid's gaps of these glasses can miss those of real films by about 2 eV either way. Silica's is 9.9 eV against a measured 8.9 (Afanas'ev and Stesmans, 2000).", "The quick quench leaves defects in some films, such as molecules of water, or silicon with under four anions."], "this_stack": {"electron_barrier_ev": 2.008, "hole_barrier_ev": 2.382, "r2scan_gap_at_one_k_point_ev": 2.0}, "mean_of_all_stacks": {"electron_barrier_ev": 2.124, "hole_barrier_ev": 2.266, "percent_with_a_gap": 100.0}, "partly_crystallised": false, "strongest_bragg_peak_of_the_cations": 0.287, "closest_pair_across_without_hydrogen": {"atoms": "Se–O", "angstrom": 3.09}, "hydrogens_on_no_anion": 0, "oxygens_with_two_or_more_hydrogens": 0, "quench_ps": 13.8, "structure_from_learned_potential": {"lattice_angstrom": [[11.46, 0.0, 0.0], [-5.73, 9.924, 0.0], [0.0, 0.0, 23.93]], "sites_fractional": [["Mo", 0.1667, 0.6354, 0.0661], ["Se", 0.8331, 0.3012, 0.9971], ["Se", 0.8319, 0.3014, 0.1346], ["Mo", 0.3336, 0.9688, 0.0666], ["Se", 0.0003, 0.635, 0.9967], ["Se", 0.9994, 0.6346, 0.135], ["Mo", 0.1669, 0.1355, 0.0675], ["Se", 0.8328, 0.8021, 0.9971], ["Se", 0.833, 0.8014, 0.1354], ["Mo", 0.3342, 0.4685, 0.067], ["Se", 0.9994, 0.1349, 0.9983], ["Se", 0.9991, 0.1351, 0.136], ["Mo", 0.4998, 0.8024, 0.0668], ["Se", 0.167, 0.4674, 0.9977], ["Se", 0.167, 0.4695, 0.135], ["Mo", 0.5004, 0.302, 0.0673], ["Se", 0.167, 0.9697, 0.9975], ["Se", 0.1654, 0.9658, 0.1353], ["Mo", 0.6664, 0.6348, 0.0662], ["Se", 0.3344, 0.3023, 0.9985], ["Se", 0.3339, 0.3019, 0.1364], ["Mo", 0.8322, 0.9681, 0.0667], ["Se", 0.4989, 0.636, 0.998], ["Se", 0.5012, 0.6359, 0.1355], ["Mo", 0.6659, 0.1341, 0.0665], ["Se", 0.3337, 0.8026, 0.9971], ["Se", 0.3324, 0.8019, 0.1354], ["Mo", 0.8332, 0.4686, 0.0658], ["Se", 0.5001, 0.1361, 0.9976], ["Se", 0.5, 0.1345, 0.1359], ["Mo", 0.9993, 0.801, 0.066], ["Se", 0.665, 0.4671, 0.9975], ["Se", 0.6681, 0.4696, 0.1358], ["Mo", 0.9999, 0.3016, 0.0666], ["Se", 0.6661, 0.968, 0.9972], ["Se", 0.666, 0.9683, 0.136], ["O", 0.1329, 0.2737, 0.6889], ["O", 0.1854, 0.1709, 0.8871], ["Hf", 0.9111, 0.1594, 0.7215], ["O", 0.7446, 0.6754, 0.4445], ["Hf", 0.0958, 0.2646, 0.604], ["O", 0.42, 0.604, 0.6665], ["O", 0.9064, 0.1354, 0.6339], ["O", 0.8787, 0.7782, 0.5828], ["O", 0.0759, 0.2535, 0.5188], ["O", 0.2168, 0.5919, 0.869], ["Hf", 0.6281, 0.4359, 0.3428], ["O", 0.0893, 0.4434, 0.5966], ["O", 0.6563, 0.8445, 0.5764], ["O", 0.4654, 0.1108, 0.4352], ["Hf", 0.7963, 0.2732, 0.3632], ["Hf", 0.0206, 0.5121, 0.6607], ["O", 0.974, 0.46, 0.3552], ["O", 0.4231, 0.3743, 0.6747], ["Hf", 0.3934, 0.573, 0.8469], ["O", 0.6137, 0.8155, 0.4657], ["O", 0.3058, 0.3663, 0.5863], ["Hf", 0.7722, 0.8011, 0.5164], ["O", 0.657, 0.0901, 0.3261], ["Hf", 0.0022, 0.0837, 0.3489], ["O", 0.539, 0.4146, 0.421], ["O", 0.9581, 0.593, 0.5952], ["O", 0.2849, 0.2653, 0.4805], ["Hf", 0.2608, 0.4354, 0.5012], ["O", 0.9934, 0.1144, 0.7812], ["O", 0.6708, 0.6705, 0.6651], ["O", 0.4379, 0.9001, 0.3749], ["O", 0.2239, 0.2227, 0.3594], ["O", 0.4653, 0.2357, 0.332], ["Hf", 0.8268, 0.6382, 0.6468], ["O", 0.1577, 0.7106, 0.7748], ["Hf", 0.6801, 0.5768, 0.8347], ["Hf", 0.632, 0.17, 0.4799], ["Hf", 0.7858, 0.3632, 0.7595], ["O", 0.5981, 0.2354, 0.7074], ["O", 0.73, 0.1071, 0.428], ["O", 0.3555, 0.965, 0.2572], ["Hf", 0.6908, 0.4836, 0.4814], ["O", 0.122, 0.1028, 0.588], ["Mg", 0.4965, 0.3198, 0.7376], ["Hf", 0.1659, 0.9177, 0.2836], ["O", 0.3768, 0.933, 0.7004], ["Hf", 0.0999, 0.0741, 0.5002], ["O", 0.9652, 0.8529, 0.4813], ["O", 0.9605, 0.364, 0.7264], ["O", 0.8721, 0.0083, 0.5235], ["O", 0.8048, 0.9563, 0.3537], ["Hf", 0.305, 0.4301, 0.7233], ["Mg", 0.0057, 0.736, 0.5343], ["O", 0.4778, 0.5785, 0.7718], ["Mg", 0.3071, 0.2024, 0.6283], ["O", 0.5801, 0.0126, 0.531], ["O", 0.0147, 0.0873, 0.4321], ["O", 0.6494, 0.3218, 0.5318], ["Mg", 0.9196, 0.1741, 0.4623], ["O", 0.1029, 0.7396, 0.4137], ["O", 0.8279, 0.6028, 0.8823], ["O", 0.7451, 0.1642, 0.7632], ["Hf", 0.499, 0.5251, 0.61], ["Mg", 0.3286, 0.2822, 0.2892], ["O", 0.275, 0.99, 0.3551], ["O", 0.6386, 0.0822, 0.6372], ["Hf", 0.3464, 0.2074, 0.4135], ["O", 0.8285, 0.2321, 0.5216], ["Hf", 0.2941, 0.9028, 0.4295], ["O", 0.7356, 0.365, 0.3046], ["O", 0.8376, 0.3492, 0.6186], ["O", 0.7219, 0.3397, 0.4232], ["O", 0.5, 0.4784, 0.3033], ["Hf", 0.1655, 0.1382, 0.8075], ["O", 0.4964, 0.8227, 0.7382], ["Hf", 0.4085, 0.5976, 0.3112], ["O", 0.0164, 0.9079, 0.3437], ["Hf", 0.1535, 0.8573, 0.728], ["O", 0.9155, 0.4487, 0.8217], ["O", 0.4961, 0.7683, 0.8569], ["Mg", 0.9254, 0.5477, 0.295], ["O", 0.6281, 0.5787, 0.5367], ["Hf", 0.0797, 0.376, 0.3099], ["O", 0.8158, 0.6043, 0.3513], ["O", 0.4368, 0.1471, 0.5994], ["Mg", 0.1203, 0.5688, 0.4094], ["O", 0.3952, 0.8164, 0.6059], ["O", 0.2192, 0.0119, 0.667], ["Mg", 0.5486, 0.629, 0.4298], ["Hf", 0.635, 0.9223, 0.3831], ["O", 0.1645, 0.8889, 0.5656], ["Hf", 0.4654, 0.0553, 0.3214], ["O", 0.5182, 0.5247, 0.8809], ["Mg", 0.047, 0.9253, 0.6225], ["O", 0.7437, 0.7394, 0.7886], ["O", 0.9742, 0.8003, 0.6899], ["O", 0.6505, 0.4202, 0.7885], ["O", 0.8905, 0.5579, 0.492], ["Hf", 0.6362, 0.7575, 0.7301], ["Hf", 0.6388, 0.2772, 0.621], ["Hf", 0.5895, 0.0283, 0.7147], ["O", 0.196, 0.5415, 0.7115], ["O", 0.8674, 0.5236, 0.7045], ["O", 0.358, 0.5181, 0.4355], ["Hf", 0.4739, 0.7942, 0.5301], ["O", 0.4073, 0.5992, 0.5479], ["O", 0.1694, 0.9754, 0.79], ["O", 0.0995, 0.4821, 0.4839], ["O", 0.3325, 0.7985, 0.4846], ["Hf", 0.7524, 0.0473, 0.5763], ["O", 0.1629, 0.7222, 0.6625], ["O", 0.9627, 0.2461, 0.3751], ["O", 0.0535, 0.7308, 0.2719], ["O", 0.4269, 0.721, 0.2521], ["O", 0.1898, 0.1001, 0.2526], ["Hf", 0.3214, 0.9502, 0.6134], ["O", 0.263, 0.4145, 0.2629], ["Hf", 0.3404, 0.729, 0.6827], ["Hf", 0.1034, 0.5249, 0.7944], ["O", 0.2231, 0.0263, 0.4569], ["O", 0.2221, 0.434, 0.8019], ["O", 0.2323, 0.5463, 0.3466], ["O", 0.993, 0.4332, 0.2506], ["Hf", 0.9383, 0.7608, 0.4005], ["O", 0.3276, 0.2829, 0.7713], ["O", 0.6512, 0.4565, 0.6261], ["O", 0.7395, 0.9652, 0.7124], ["O", 0.0241, 0.1917, 0.2797], ["Hf", 0.9431, 0.4349, 0.5385], ["O", 0.5526, 0.7237, 0.3609], ["H", 0.3905, 0.7804, 0.248], ["H", 0.2509, 0.4229, 0.2233], ["H", 0.9534, 0.3808, 0.2173], ["H", 0.1183, 0.1226, 0.2468], ["H", 0.4781, 0.8284, 0.8355], ["H", 0.88, 0.5607, 0.8714], ["H", 0.2301, 0.6729, 0.887], ["H", 0.1219, 0.1499, 0.917]]}, "structure_after_r2scan": {"lattice_angstrom": [[11.46, 0.0, 0.0], [-5.73, 9.924, 0.0], [0.0, 0.0, 23.93]], "sites_fractional": [["Mo", 0.1564, 0.6087, 0.0676], ["Se", 0.8234, 0.2741, 0.9984], ["Se", 0.8228, 0.2746, 0.1367], ["Mo", 0.3233, 0.9422, 0.0682], ["Se", 0.9906, 0.6086, 0.9977], ["Se", 0.9898, 0.6085, 0.137], ["Mo", 0.1578, 0.1085, 0.0689], ["Se", 0.8228, 0.7752, 0.9983], ["Se", 0.8234, 0.7741, 0.1377], ["Mo", 0.325, 0.4421, 0.0684], ["Se", 0.9896, 0.1071, 0.9999], ["Se", 0.9897, 0.1079, 0.1379], ["Mo", 0.4898, 0.7756, 0.0688], ["Se", 0.1576, 0.4409, 0.9986], ["Se", 0.1575, 0.4425, 0.1365], ["Mo", 0.492, 0.2756, 0.0686], ["Se", 0.157, 0.9427, 0.9986], ["Se", 0.1557, 0.9394, 0.1376], ["Mo", 0.6569, 0.6083, 0.0678], ["Se", 0.326, 0.2758, 0.9996], ["Se", 0.3258, 0.276, 0.1381], ["Mo", 0.8224, 0.9406, 0.0686], ["Se", 0.4894, 0.6099, 0.9993], ["Se", 0.4915, 0.609, 0.1378], ["Mo", 0.6564, 0.1072, 0.0681], ["Se", 0.3239, 0.776, 0.9987], ["Se", 0.3217, 0.7752, 0.1373], ["Mo", 0.8239, 0.4423, 0.0674], ["Se", 0.4906, 0.1087, 0.9987], ["Se", 0.4907, 0.108, 0.1378], ["Mo", 0.9896, 0.7744, 0.0675], ["Se", 0.6563, 0.4413, 0.9983], ["Se", 0.6587, 0.4429, 0.1377], ["Mo", 0.9903, 0.2745, 0.0681], ["Se", 0.6562, 0.9407, 0.9988], ["Se", 0.6562, 0.9412, 0.1385], ["O", 0.1351, 0.2832, 0.6878], ["O", 0.1791, 0.18, 0.8864], ["Hf", 0.9136, 0.1686, 0.7199], ["O", 0.7463, 0.6833, 0.4441], ["Hf", 0.0976, 0.2724, 0.6031], ["O", 0.4217, 0.612, 0.6656], ["O", 0.9083, 0.1435, 0.6326], ["O", 0.8811, 0.786, 0.5822], ["O", 0.078, 0.2617, 0.5184], ["O", 0.2199, 0.5987, 0.8682], ["Hf", 0.6317, 0.4403, 0.3424], ["O", 0.0918, 0.452, 0.5966], ["O", 0.6597, 0.8537, 0.5754], ["O", 0.4696, 0.1182, 0.4329], ["Hf", 0.8, 0.279, 0.3623], ["Hf", 0.0257, 0.5235, 0.6603], ["O", 0.9786, 0.4658, 0.3552], ["O", 0.4248, 0.3824, 0.6742], ["Hf", 0.393, 0.5739, 0.8466], ["O", 0.6146, 0.8228, 0.4648], ["O", 0.3079, 0.3746, 0.5857], ["Hf", 0.7751, 0.8094, 0.5157], ["O", 0.6592, 0.0948, 0.3261], ["Hf", 0.0055, 0.0886, 0.3481], ["O", 0.5412, 0.4214, 0.4205], ["O", 0.9621, 0.602, 0.5948], ["O", 0.2867, 0.273, 0.4799], ["Hf", 0.2637, 0.4441, 0.5011], ["O", 0.9962, 0.1212, 0.7783], ["O", 0.6736, 0.6789, 0.6655], ["O", 0.4396, 0.9055, 0.3757], ["O", 0.2283, 0.231, 0.3587], ["O", 0.4688, 0.2416, 0.3315], ["Hf", 0.8283, 0.646, 0.646], ["O", 0.151, 0.7144, 0.7743], ["Hf", 0.6812, 0.5828, 0.8345], ["Hf", 0.635, 0.1781, 0.4783], ["Hf", 0.7886, 0.3721, 0.7582], ["O", 0.6004, 0.2427, 0.7064], ["O", 0.7331, 0.1141, 0.4276], ["O", 0.3579, 0.9671, 0.2578], ["Hf", 0.6932, 0.4918, 0.4809], ["O", 0.1233, 0.1101, 0.5876], ["Mg", 0.4986, 0.3269, 0.7367], ["Hf", 0.1683, 0.9213, 0.283], ["O", 0.3792, 0.9413, 0.7005], ["Hf", 0.1037, 0.0818, 0.4997], ["O", 0.9686, 0.8608, 0.4806], ["O", 0.9643, 0.3742, 0.7256], ["O", 0.8742, 0.0166, 0.5216], ["O", 0.8083, 0.9613, 0.355], ["Hf", 0.3067, 0.4386, 0.7225], ["Mg", 0.0089, 0.7446, 0.534], ["O", 0.478, 0.5876, 0.7712], ["Mg", 0.3087, 0.2098, 0.6276], ["O", 0.5822, 0.0213, 0.5299], ["O", 0.021, 0.0956, 0.4311], ["O", 0.6527, 0.3297, 0.5307], ["Mg", 0.9234, 0.1807, 0.4612], ["O", 0.1063, 0.7473, 0.4127], ["O", 0.8265, 0.605, 0.8827], ["O", 0.7496, 0.174, 0.7616], ["Hf", 0.5012, 0.5334, 0.6098], ["Mg", 0.3325, 0.286, 0.2884], ["O", 0.2771, 0.9971, 0.3548], ["O", 0.6414, 0.0899, 0.6363], ["Hf", 0.3498, 0.2155, 0.4131], ["O", 0.8314, 0.2407, 0.5203], ["Hf", 0.2959, 0.91, 0.4293], ["O", 0.7398, 0.3701, 0.3037], ["O", 0.84, 0.3569, 0.6173], ["O", 0.7243, 0.3473, 0.4214], ["O", 0.5058, 0.4855, 0.303], ["Hf", 0.1677, 0.1484, 0.8065], ["O", 0.5, 0.8312, 0.7377], ["Hf", 0.4136, 0.6044, 0.3088], ["O", 0.019, 0.9125, 0.3432], ["Hf", 0.1557, 0.8659, 0.7279], ["O", 0.9159, 0.4548, 0.8212], ["O", 0.5001, 0.7673, 0.8613], ["Mg", 0.9284, 0.5521, 0.2949], ["O", 0.6323, 0.5867, 0.537], ["Hf", 0.0845, 0.3827, 0.3097], ["O", 0.8186, 0.6086, 0.3521], ["O", 0.4393, 0.1556, 0.5987], ["Mg", 0.1267, 0.5775, 0.4086], ["O", 0.4004, 0.8262, 0.6056], ["O", 0.2218, 0.0199, 0.6665], ["Mg", 0.5502, 0.6358, 0.4284], ["Hf", 0.6373, 0.9279, 0.3828], ["O", 0.1677, 0.8977, 0.5654], ["Hf", 0.4673, 0.0599, 0.322], ["O", 0.5169, 0.5237, 0.8794], ["Mg", 0.0494, 0.9328, 0.6223], ["O", 0.7445, 0.7473, 0.7893], ["O", 0.9765, 0.8072, 0.6894], ["O", 0.6542, 0.4308, 0.7865], ["O", 0.8928, 0.5664, 0.4913], ["Hf", 0.6398, 0.7669, 0.7304], ["Hf", 0.6412, 0.2852, 0.6198], ["Hf", 0.593, 0.0367, 0.7138], ["O", 0.2005, 0.5523, 0.7121], ["O", 0.8693, 0.5311, 0.703], ["O", 0.3598, 0.5273, 0.4355], ["Hf", 0.4763, 0.8026, 0.5295], ["O", 0.4114, 0.6081, 0.5476], ["O", 0.1735, 0.9864, 0.7894], ["O", 0.1029, 0.4906, 0.4839], ["O", 0.3329, 0.8062, 0.4855], ["Hf", 0.7551, 0.0563, 0.5747], ["O", 0.1683, 0.7338, 0.6618], ["O", 0.9668, 0.2517, 0.3743], ["O", 0.0564, 0.7343, 0.272], ["O", 0.4361, 0.7314, 0.2505], ["O", 0.1893, 0.1023, 0.253], ["Hf", 0.3243, 0.9582, 0.6132], ["O", 0.2676, 0.4182, 0.2623], ["Hf", 0.3451, 0.7386, 0.6822], ["Hf", 0.1039, 0.5311, 0.7943], ["O", 0.2287, 0.0351, 0.4572], ["O", 0.221, 0.437, 0.8013], ["O", 0.2387, 0.5541, 0.3448], ["O", 0.9943, 0.4356, 0.2502], ["Hf", 0.9405, 0.7669, 0.4002], ["O", 0.3307, 0.2926, 0.7709], ["O", 0.6531, 0.4636, 0.6259], ["O", 0.7426, 0.9732, 0.7116], ["O", 0.0266, 0.1976, 0.2791], ["Hf", 0.9454, 0.4433, 0.538], ["O", 0.5539, 0.7302, 0.3597], ["H", 0.3995, 0.791, 0.2468], ["H", 0.2514, 0.4221, 0.2228], ["H", 0.9465, 0.3756, 0.2196], ["H", 0.1198, 0.1276, 0.2465], ["H", 0.4834, 0.8383, 0.8504], ["H", 0.8778, 0.5616, 0.8722], ["H", 0.2316, 0.6762, 0.8888], ["H", 0.1099, 0.1474, 0.9146]]}, "definitions": "The barrier for holes is the channel's valence edge less the insulator's, and that for electrons is the insulator's conduction edge less the channel's. By our own rule, the glass's valence edge passes over one filled level for every 20 anions, which in oxides usually puts it 0.2 to 0.7 eV under the highest, and with nitrogen can put it further. Its conduction edge passes over up to as many empty levels that are spread over fewer than ten atoms.", "run_times": ["r²SCAN and HSE06 on the channel in our DFT code, 2 runs (3 to 12 atoms): 10 to 58 s each on 16 vCPUs (AMD EPYC).", "melt, quench and vibrations of the glass with PET-MAD, 6 runs (98 atoms): 1,162 to 2,651 s each on 4 vCPUs (AMD EPYC, Intel Xeon).", "r²SCAN relaxation of the glass in our DFT code, 6 runs (98 atoms): 187 to 298 s each on 16 vCPUs (AMD EPYC).", "levels of the glass in our DFT code, once with HSE06 and twice with dielectric-dependent PBE0, 6 runs (98 atoms): 358 to 426 s each on 16 vCPUs (AMD EPYC).", "melt and quench of the film with PET-MAD, 16 runs (138 atoms): 1,072 to 2,748 s each on 4 vCPUs (AMD EPYC, Intel Xeon).", "relaxation of the sheet on the film with PET-MAD and D3, 16 runs (174 atoms): 331 to 861 s each on 4 vCPUs (AMD EPYC, Intel Xeon).", "r²SCAN+rVV10 relaxation of the stack in our DFT code, 16 runs (174 atoms): 94 to 286 s each on 16 vCPUs (AMD EPYC, Intel Xeon)."]}